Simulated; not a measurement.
{"formula": "FeCO3", "space_group": "C2/c", "property": "relaxed structure and formation energy", "method": {"name": "r²SCAN+U (U = 2.5 eV on Fe)", "program": "dft", "known_error": "On oxides and halides with a U in our tests, it missed measured formation enthalpies by 0.03 eV per atom and volumes by 1% on average. Its competing phases and elements may have used any of our builds. Put on one zero, their energies agreed within 0.13 meV per atom in nine of ten, but about one magnetic run in fifty ended in another state."}, "notes": ["A learned potential took the relaxation's first steps, and DFT finished it. No distortion of lower symmetry was looked for, except any that an order of spins or orbitals brings, so the crystal may be unstable against one.", "The hull is built from a list of measured and predicted phases of these elements, in the same method. Most of those were relaxed by a learned potential and then loosely by DFT, which in a few left the potential's cell as it was.", "The energies of the metals with a U, and of O₂, F₂ and Cl₂, each have a shift that is fitted to measured formation enthalpies.", "A label such as O1 counts that element's sites, in the structure's order.", "The formation energy is relative to Fe's fitted energy, graphite and O₂'s fitted energy.", "In our tests on oxides, the gap in r²SCAN with a U missed measured ones by 0.5 eV on average, and was about as often too wide as too narrow.", "r²SCAN+U can choose the wrong magnetic order, or give one to a crystal that really has none.", "With a U, an order of the d orbitals can distort a crystal far more than it really does."], "caution": "Some of these results are doubtful; see the notes after them.", "values": {"formation_energy_eV_per_atom": -1.61, "energy_above_hull_meV_per_atom": 0, "band_gap_eV": 3.08, "gap_is_direct": false, "least_direct_gap_eV": 3.13, "density_g_per_cm3": 3.93, "volume_Å3_per_atom": 9.79, "magnetic_order": "antiferromagnetic", "kind_of_order_is_decided_in_this_method": true, "net_moment_μB_per_formula_unit": 0.0, "dimensions_of_bonding": 3, "is_polar": false, "nearest_neighbours_Å": {"C–O": 1.28, "Fe–O": 2.12}, "neighbours": {"Fe": "6 O (2 at 2.12, 2 at 2.14 and 2 at 2.18 Å) [FeO₆ octahedron]", "C": "3 O (2 at 1.28 and 1 at 1.29 Å)", "O1": "1 C at 1.29 Å and 2 Fe at 2.14 Å", "O2": "1 C at 1.28 Å and 2 Fe at 2.12 and 2.18 Å"}, "shortest_distances_of_other_pairs_Å": {"Fe–Fe": 3.71}, "lowest_mixture_of_other_formulas": [{"formula": "Fe2O3", "space_group": "R-3c", "share_of_atoms": 0.5, "formation_energy_eV_per_atom": -1.703, "structure_is_from": "the Materials Project"}, {"formula": "CO2", "space_group": "Pa-3", "share_of_atoms": 0.45, "formation_energy_eV_per_atom": -1.463, "structure_is_from": "the Materials Project"}, {"formula": "C", "share_of_atoms": 0.05}], "energy_above_that_mixture_meV_per_atom": -100}, "measured": ["Measured at an unlisted temperature, in space group R-3c: a = 4.687 Å and c = 15.383 Å (Elliot, Acta Crystallographica B, 2010; COD 2104746). The relaxed volume is 0.4% larger. The relaxed crystal is less symmetric than the measured one: its cell's shape differs by strains of up to 1.1%, and its atoms are displaced by up to 0.02 Å.", "The measured enthalpy of formation is −1.58 eV per atom, at 298 K, taken here to be of the form with space group R-3c (quoted by Duan et al., PLoS One, 2016).", "The measured magnetic order is antiferromagnetic, at 4.2 K, by polarised neutron scattering, on a single crystal (Brown and Forsyth, Journal of Physics C: Solid State Physics, 1977).", "The measured Néel temperature is 38.3 K, by Mössbauer spectroscopy (Ok, Physical Review, 1969).", "The measured bulk modulus is 117 GPa, at room temperature (quoted by Zhang and Reeder, American Mineralogist, 1999).", "The measured hardness is 3.43 GPa, a mean Vickers hardness, by microindentation, on a polished section of the mineral (Young, thesis, 1961).", "The measured heat capacity is 16.45 J/(K·mol of atoms), at 298 K (assessed by Robie and Hemingway, U.S. Geological Survey Bulletin 2131, 1995).", "The measured standard entropy is 19.1 J/(K·mol of atoms), at 298.15 K (assessed by Robie and Hemingway, U.S. Geological Survey Bulletin 2131, 1995).", "The measured quadrupole splitting of its Fe atoms is 1.83 mm/s, at room temperature, by Mössbauer spectroscopy, on a natural mineral sample (Ristić et al., Croatica Chemica Acta, 2017).", "A measured enthalpy of formation is usually for about 298 K, and from the elements in their standard states. It includes zero-point motion and the heat that the compound and its elements take up from 0 K, which a calculated formation energy leaves out.", "A real order can be non-collinear, or repeat over a longer distance than any of the few arrangements that are calculated.", "Measured on FeCO3 (calcite type, R-3c): density 3.96 g/cm³.", "Measured on FeCO3 (siderite, R-3c): density 3.96 g/cm³ (pure FeCO3).", "Measured on FeCO3 (siderite, R-3c): density 3.96 g/cm³ (specific gravity).", "Measured on FeCO3 (siderite, R-3c): formation enthalpy -747.68 kJ/mol (298 K).", "Measured on FeCO3 (R-3c): formation enthalpy -740.6 kJ/mol (298 K).", "Measured on FeCO3 (R-3c): volume 9.75 Å³/atom (diffraction).", "Measured on FeCO3 (R-3c): volume 9.76 Å³/atom (diffraction)."], "structure": {"cell": {"a": 8.058, "b": 4.747, "c": 5.788, "beta": 117.78}, "sites": [["Fe", "4c", 0.25, 0.25, 0], ["C", "4e", 0, 0.2476, 0.25], ["O", "4e", 0, 0.9765, 0.25], ["O", "8f", 0.1376, 0.3827, 0.2484]], "relaxed_in": "r²SCAN+U (U = 2.5 eV on Fe)", "before_relaxation": {"source": "a measured one from the Crystallography Open Database", "space_group": "R-3c", "cell": {"a": 4.687, "c": 15.383}, "sites": [["Fe", "6b", 0, 0, 0], ["C", "6a", 0, 0, 0.25], ["O", "18e", 0.2743, 0, 0.25]]}}, "notes_on_the_results": {"notes": ["The crystal's relaxation began in space group R-3c with 10 atoms in the primitive cell, and didn't keep that symmetry.", "Through its 6 O, Fe shares corners with 6 Fe (Fe–O–Fe 120 to 121°) and 6 C. Through its 3 O, C shares corners with 6 Fe.", "No other structure of this formula was found to lie lower.", "Occupations of the d shells' natural orbitals, out of 1 for each spin, with U = 2.5 eV on Fe: Fe, majority 1.00 × 3, 0.99 × 2 and minority 0.99, 0.10, 0.08, 0.03, 0.02.", "The electrons with a U may settle in several states, and this is the lowest that a search found in this cell. The orbitals with a U have less symmetry than the starting structure, and the atoms were free to follow.", "The band gap is indirect, from a point near k = (0.28, 0.21, −0.41) to the zone-boundary point k = (0, 0, 0.5). The least direct gap lies at the zone-boundary point k = (0, 0, 0.5). Here k is in the reciprocal axes of the conventional cell."]}, "run_times": {"relaxation_and_ground_state": ["r²SCAN+U single point, 2 runs (10 atoms, 108 k-points, spin-polarised): 15 to 40 s each on 4 vCPUs (AMD EPYC).", "r²SCAN+U search for the lowest filling of the orbitals, 3 runs (10 atoms, spin-polarised, light settings): from 17 s (3×3×3 k-mesh) to 2.6 min (30 k-points) on 4 vCPUs (AMD EPYC), summing to 4.6 min.", "r²SCAN+U single point, 18 runs: from 6 s (10 atoms, 96 k-points, light settings) to 25 s (20 atoms, 50 k-points, spin-polarised, light settings) on 4 vCPUs (AMD EPYC), summing to 5.0 min.", "r²SCAN+U single point, 2 runs (20 atoms, 48 k-points, spin-polarised, light settings): 11 to 14 s each on 16 vCPUs (AMD EPYC).", "r²SCAN+U relaxation (10 atoms, 108 k-points, spin-polarised, 8 steps): 26 s on 4 vCPUs (AMD EPYC).", "r²SCAN+U relaxation, 4 runs (10 atoms, spin-polarised): from 15 s (96 k-points, 5 steps) to 56 s (384 k-points, 5 steps) on 16 vCPUs, summing to 1.7 min.", "r²SCAN+U single point with band energies, 2 runs (10 atoms, 384 k-points, spin-polarised): 13 s (bands at 69 k-points) and 22 s (bands at 342 k-points) on 16 vCPUs (AMD EPYC).", "Together these used 87 vCPU-minutes."]}}